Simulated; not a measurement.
{"film": "Mo", "face": "Mo(111)", "precursor": "MoCl4", "co_reactants": ["N2H4"], "about": "A calculated cycle of thermal atomic layer deposition (ALD), in growth on one face of the film itself, so it says nothing of nucleation on another material. Its values are calculated, and use a measurement only where they say so. The precursor and the process may never have been tried, and volatility wasn't calculated. * marks an adsorbed species, (g) a gas and (s) a solid. Formulas show which atoms are joined, and no multiple bonds.", "caveat": "In rev-vdW-DF2's tests of this slab with Cl, CO and an adatom, a finer k-mesh than the energies' moved an energy of adsorption by up to 0.03 eV (1.5%), a wider cell (where the site was the same) by 0.010 eV (0.6%), and more held layers by 0.06 eV (3.7%), where the percentages are of those energies' mean size.", "series": ["Thermal ALD on Mo(111) with N2H4, in which the metal's precursor changes", "Thermal ALD on Mo(111) from MoCl4, in which the co-reactant changes", "Thermal ALD from MoCl4 and N2H4, in which the film or its face changes"], "conditions": "MoCl4 at 10 Pa for 2 s, then N2H4 at 100 Pa for 10 s, each followed by 5 s in vacuum. Single MoCl4 units are in equilibrium with larger molecules, which are taken to land as such units with no barrier.", "method": {"slab": "The slab was cut from the crystal at rev-vdW-DF2's lattice (a = 3.149 Å), and is 9.7 Å thick, with its lowest 50% of atoms held. In rev-vdW-DF2 its surface energy is 8% above that of the lowest face that was tried, (110).", "dft": "Plane-wave PAW DFT in our DFT code. Each adsorbed fragment and each step was calculated alone on a slab about 11 to 14 Å wide. Learned potentials proposed poses and paths, and rev-vdW-DF2 gave the structures and the adsorbates' harmonic vibrations. r²SCAN+rVV10, optB88-vdW and RPBE are single points on those. optB88-vdW is close kin to rev-vdW-DF2, so their agreement shows little. RPBE has no dispersion, and can leave a molecule unbound on those structures, which acts as a false barrier to its landing, so its kinetics means little for bulky precursors.", "network": "The steps were listed by rule: the loss of each ligand, the scissions of small fragments, chosen transfers of H and of ligands, and the ways to volatile products. A step outside that list may be faster. A metal complex or silane that any of our cycles doses is taken only in the pose in which it lands, even where a step makes it on the face. Some have a form that is lower by 0.2 to about 2 eV, so such a step can be far too slow.", "rates": "Harmonic transition-state theory, on the adsorbates' own modes less a saddle's lowest, with those under 50 cm⁻¹ raised to that, and ideal gases with their full entropy. There's no tunnelling, and equivalent paths count once. Diffusion and a molecule's landing in its adsorbed state are assumed to have no barrier. An atom joins or leaves a solid, with no barrier, as a bare adatom. On a flat face a lone one usually lies well above the solid, so the last ligand may leave more easily at a real step or island. A metal atom can also do so with one of the face's O, as at a kink, and in a further run with one halogen. Either can give etching, which may or may not be real. Where DFT's layers of a compound film's own elements, or of Al or Zn, gather into islands, atoms also pass straight between those and the solids, which can speed etching as well as growth, though a step's values are a lone adatom's. Other atoms first have to leave theirs.", "simulation": "Our own mean-field rate equations, with 15 sites a nm² and nothing fitted to measurements, ran from the clean face for up to 100 cycles. Residues can go on building up for thousands, so even a growth that isn't marked as still changing may later fall, or stop. By-products never return, one with a metal, Si or B but no C or H leaves no faster than its vapour pressure in that functional allows (where it isn't also a reactant, and the calculated solids and 100 Pa of O2 can make it up; RPBE's is often many powers of ten above the others', and can give false etching), and the face keeps its structure. In a cycle, residues stay on top and block the face, and a solid that their chemical potentials favour is only noted. The precursor was also run by itself, on the steps that all its cycles on this face share, and once more with its metal's carbides, nitrides, oxides and phosphides free to grow and one atomic layer of the film within reach. Any carbon of its own can also become graphite, with no barrier, in a third such run, and in no other. In those three its own O, and its N except on a nitride, are crowded as its other fragments are. No other solid has a surface of its own, so the model can miss the growth of an oxide that ends a real window. The cycles ended sooner only where they repeated exactly, or were very slow to integrate. Any others are marked as still changing if their deposit varied by over 5% plus 0.005 atoms a nm² in the last 30, unless they swing. A swing's mean can depend on the time steps. Bare foreign adatoms that are under 1e-20 a site name no solid, unless the face also holds islands of them, or bare carbon chains.", "crowding": "A fragment's binding weakens as in DFT's layers of it, or of one with the same two or more atoms other than H, and steeply beyond the densest, which a small cell can make too sharp for a large ligand. Any other, and NH3, is raised by the layer's spreading pressure times its van der Waals footprint, and if it's volatile by at most its binding. Any attraction in DFT's layers is left out, unless single atoms gather into islands. A gas with a calculated vapour pressure counts as volatile above 1e-4 Pa, a sharp switch that can itself start or stop the growth. Only this cycle's own layers lend their curves, so another cycle on this face may crowd the same fragment differently. A molecule that may lie on top of the layer takes almost no room, so one that evaporates slowly can pile up past a layer. A metal complex's saddle is raised as its reactants are, and any other by the mean of its two sides. There are no hydrogen bonds between unlike species, so NH3 and H2O are hindered too much. In 5678 of our rev-vdW-DF2 calculations of a fragment or a saddle in a layer of another, made after this rule was chosen, the mean rise was 0.52 eV, and 0.80 eV by this rule, whose mean error was 0.50 eV (77% of the rises' mean size). 40% of those layers were of O, CO, Cl or F, and 75% on pure metals. A full layer can jam, since a step's products need their whole size in it, which can give a false lack of growth. Growth can be very sensitive to those sizes: making one residue 7% smaller cut one cycle's a hundredfold, and giving fragments that differ only in H their own sizes, in place of one, moved some onsets by over 200 K, in several functionals alike. The model also assumes that H crowds only H, that bare metal atoms crowd only each other, that a co-reactant's own O, N, halogen, Si, B, Al or Zn species crowd only each other (but for O beside a halide or oxide precursor), and that all the rest crowd each other. In DFT's layers those groups do crowd each other. The assumption stands in for a real layer's defects and for reactions on top of it, so the groups' amounts can add up to more than a real face holds. One further run has a single group."}, "checks_against_measurements": ["This model missed our pass mark against published processes (70% of each outcome right, and temperatures within 50 K, better than guessing their median and 75% in order). So did an earlier version, whose cases guided its changes. It ran at its own doses, on flat faces, and is fitted to no case, but wasn't built blind to any. Growth counted, self-limited or not, at any temperature that the paper tried, unless one foreign solid stayed favoured. The figures are rev-vdW-DF2's. Its new cases are too few for a pass. Of 6 processes that grew the metal, it grew it in 3, but all of those are just old cases with one more dose. In 6 that grew an oxide or a nitride, it grew no metal, but nothing else either. For 7 precursors, its temperatures of decomposition were a mean 219 K from the published ones (42% of the absolute temperature; +162 K with its sign), or 120 K (23%; +40 K) if their carbon can become graphite, against 85 K for guessing their median. Many of the published ones are only upper bounds, and one is disputed. On the old cases, which are no test of the changes, it grew the metal in 19 of the 24 that did (RPBE in 4, and rev-vdW-DF2 in 2 if every adsorbate crowds every other), and wrongly in 3 of the 11 that didn't. It was off by 78 K (16%; +58 K) in 18 lowest reported temperatures of growth, against 47 K for guessing, and by 267 K (50%; +255 K) in 8 of decomposition, or 126 K (24%; +37 K) with graphite, against 86 K. Temperatures outside 50 to 650 °C count as those ends, and without graphite 9 of the 15 precursors didn't decompose below 650 °C. Most of the processes that grew the metal burn the ligands of Ru, Rh or Ir, and none confirms the model's growth from a chloride, or of a silicide or an aluminide.", "The model also missed our pass mark on published processes for Co, Cu, Ni, Pt, W and four nitrides, with no silicide or aluminide among them. They were listed beforehand, but the model was then changed after runs on closely related cycles, and a few weren't calculated. In rev-vdW-DF2 it grew the metal in 13 of 15 that did (7 if every adsorbate crowds every other, and 4 in RPBE), though two of those were only a Cu precursor's own decomposition. The count stayed at 13 until more of nitrogen's steps were added, which made it 14, but that came after these results had been seen, so the gain is no test. It grew the metal in just 2 of 12 more that had been set aside as poorer tests. It grew a conducting nitride in 2 of 10 that did, and only from 450 °C. Of 28 that gave an oxide, another nitride or nothing, it wrongly grew the conductor in 11 (4 with that crowding), and nothing in 14. With O₂ or O₃ as the only co-reactant, all 12 processes of Co, Cu, Ni and W really gave oxides, but it gave the metal in 7. It was off by a mean 122 K (23% of the absolute temperature; +89 K with its sign) in 11 lowest reported temperatures of growth, most of all on the nitrides, against 79 K for guessing their median. In 11 temperatures of decomposition, many only bounds and none on Cu or Ni, it was off by 264 K (51%; +264 K), or 135 K (26%; +84 K) with graphite, against 66 K. Those figures count as 650 °C the 2 that didn't grow below that, and the 7 that didn't decompose (1 with graphite).", "Against the tabulated enthalpies of 26 whole reactions of 12 precursors (halides, carbonyls and RuO₄), for each molecule of precursor, the mean absolute error was 1.57 eV (47% of the mean size) in rev-vdW-DF2, 1.59 (47%) in r²SCAN+rVV10, 1.94 (57%) in optB88-vdW and 1.76 (52%) in RPBE. Every one was too far uphill in every method, so the methods' spread doesn't show this error. VASP repeated three of them in all but RPBE, and was a further 0.05 to 0.36 eV uphill (2% to 13% of the error). In rev-vdW-DF2, 93 differences between them of over 0.3 eV (5.1 on average) were 15% off, and 95% had the right sign. So rev-vdW-DF2 missed our pass mark (0.5 eV and 15%). For 3 that burn two precursors' ligands, the mean absolute error was 5.53 eV (8.9% of the mean size) in rev-vdW-DF2, 4.46 (7.1%) in r²SCAN+rVV10, 5.67 (9.1%) in optB88-vdW and 4.88 (7.8%) in RPBE. So rev-vdW-DF2 missed our pass mark (the same).", "Against 15 barriers of small molecules on Ru, Rh, Ir and NiAl, derived from measurements (three are those of functionals that match molecular beams, one of them RPBE), the mean absolute error was 0.41 eV (46% of the mean size) in rev-vdW-DF2, 0.50 (55%) in r²SCAN+rVV10, 0.35 (39%) in optB88-vdW and 0.16 (18%) in RPBE. On average rev-vdW-DF2 put the 7 from the gas 0.56 eV (77%) too low, the 5 splittings on the surface 0.29 eV (31%) too low and the 3 recombinations 0.28 eV (22%) too high. In rev-vdW-DF2, 29 differences between them of over 0.2 eV (0.87 on average) were 58% off, and 86% had the right sign. So rev-vdW-DF2 missed our pass mark (0.2 eV and 25%, with differences under 50% off and 85% right in sign). RPBE met it. Trends between faces are barely tested. No measured case had a halogen, a precursor or a large ligand, or was on Mo or a silicide.", "Against 9 binding energies of H, O and small molecules on Ru, Rh and Ir, derived from measurements, the mean absolute error was 0.33 eV (29% of the mean size) in rev-vdW-DF2, 0.49 (43%) in r²SCAN+rVV10, 0.33 (29%) in optB88-vdW and 0.29 (25%) in RPBE. In rev-vdW-DF2, all of them were too strong. RPBE's error is mostly that of NH₃ and two alkanes, which it binds too weakly or not at all. In rev-vdW-DF2, 7 differences between them of over 0.2 eV (0.61 on average) were 25% off, and 100% had the right sign. So rev-vdW-DF2 missed our pass mark (0.2 eV and 25%, with differences under 50% off and 85% right in sign). Trends between faces are barely tested. No measured case had a halogen, a precursor or a large ligand, or was on Mo or a compound."], "this_network": {"fragments": 20, "steps": {"with a saddle": 26, "with an estimated top": 1, "dropped, since a fragment of theirs falls apart by itself": 3}, "layers": 6}, "how_steps_are_given": "Each functional's list is the reaction energy and the barrier (electronic, in eV), and log10 of the rate constant per second at 200, 300 and 400 °C. All are for the bare face, and count from reactants that lie apart, so crowding changes them. A rate is the constant times each reactant's coverage, and a landing's is for one site at its dose's pressure. The bonds and the prefactor are rev-vdW-DF2's, and the prefactor goes with the electronic barrier at 300 °C. The lists of fastest steps rank only scissions, chosen transfers and desorption, and not additions or most other reverse steps, which may be faster.", "cycle": {"simulation": "rev-vdW-DF2's at 350 °C", "outcome": "self-limited growth", "its last cycle's balance for each Mo atom, to two figures, without traces but with side reactions, which an endless supply of gas can make huge": "MoCl4(g) + 5700 N2H4(g) → Mo(s) + 12000 H2(g) + 5700 N2(g) + 4 HCl(g)", "route": "One closed route along that cycle's net flows, for one unit of Mo. Others run beside it, so its net reaction needn't be the balance.", "net": {"reaction": "MoCl4(g) + N2H4(g) → Mo(s) + N2(g) + 4 HCl(g)", "electronic energy, and free energy at 200, 300 and 400 °C with each gas at 1 bar, in eV": {"rev-vdW-DF2": [0.26, -1.98, -2.36, -2.73], "r²SCAN+rVV10": [0.77, -1.47, -1.84, -2.22], "optB88-vdW": [0.46, -1.78, -2.15, -2.52], "RPBE": [0.29, -1.95, -2.32, -2.7]}, "agreement": "The functionals agree on the sign at 300 °C, where they differ by up to 0.52 eV, or 24% of its mean size.", "by_other_methods": {"about": "Enthalpy at 298 K, partly from measurement. The gases and the solid's free atoms are in each method, in Gaussians, with rev-vdW-DF2's vibrations. The atoms condense by their elements' measured enthalpies of sublimation (CRC Handbook, 2000), and a compound forms from its elements in rev-vdW-DF2. It has no spin–orbit coupling, whose lowering of a heavy atom would put deposition further downhill. No rate or simulation uses it. Against the tabulated enthalpies of 12 reductions of gaseous halides and oxides by H₂, the mean absolute error was 0.46 eV (20% of the mean size) in ωB97M-V, 0.55 (23%) in ωB97M(2) and 0.35 (15%) in CCSD(T). So ωB97M-V missed our pass mark (0.5 eV and 15%). On the 26 reactions by which the slabs' methods were checked, the mean absolute error was 0.72 eV (21% of the mean size) in ωB97M-V, 0.85 (25%) in ωB97M(2) and 0.32 (9.4%) in CCSD(T). On the 3 that burn ligands, the mean absolute error was 1.68 eV (2.7% of the mean size) in ωB97M-V, 1.68 (2.7%) in ωB97M(2) and 0.32 (2.1%) in CCSD(T) (on the 1 that gave a value). No scored case had Rh or Ir.", "enthalpy_at_25_°C_eV": {"CCSD(T)": -1.62, "ωB97M-V": -1.34, "ωB97M(2)": -1.29}}}, "doses": [{"dose": "MoCl4", "sum": "MoCl4(g) → MoCl3* + Cl*", "steps": [{"step": "MoCl4(g) → MoCl4*", "rev-vdW-DF2": [-5.66, 0.0, 3.7, 3.7, 3.6], "r²SCAN+rVV10": [-5.83, 0.0, 3.7, 3.7, 3.6], "optB88-vdW": [-5.66, 0.0, 3.7, 3.7, 3.6], "RPBE": [-3.8, 0.0, 3.7, 3.7, 3.6]}, {"step": "MoCl4* → MoCl2* + 2 Cl*, with no saddle by assumption", "note": "Many starts of MoCl4* fell apart as they relaxed on the learned potential PET-MAD, so the simulation lets it split and rejoin with no saddle, beside any path that has one. DFT didn't test that.", "reaction_energy_eV": {"rev-vdW-DF2": -2.3, "r²SCAN+rVV10": -2.51, "optB88-vdW": -2.18, "RPBE": -2.43}}, {"step": "MoCl2* + Cl* → MoCl3*", "rev-vdW-DF2": [0.18, 0.43, 7.7, 8.5, 9.1], "r²SCAN+rVV10": [0.24, 0.51, 6.8, 7.8, 8.4], "optB88-vdW": [0.18, 0.4, 8.1, 8.8, 9.3], "RPBE": [0.14, 0.32, 8.9, 9.5, 9.9], "bonds_at_the_saddle": "Mo–Cl 3.53 Å", "log10_prefactor": 12.3}]}, {"dose": "N2H4", "sum": "MoCl3* + N2H4(g) + Cl* → Mo(s) + N2(g) + 4 HCl(g)", "steps": [{"step": "MoCl3* → MoCl2* + Cl*", "rev-vdW-DF2": [-0.18, 0.25, 10.2, 10.7, 11.0], "r²SCAN+rVV10": [-0.24, 0.28, 9.9, 10.4, 10.7], "optB88-vdW": [-0.18, 0.21, 10.5, 10.9, 11.2], "RPBE": [-0.14, 0.18, 10.9, 11.3, 11.5], "bonds_at_the_saddle": "Mo–Cl 3.53 Å", "log10_prefactor": 12.8}, {"step": "N2H4(g) → N2H4*", "rev-vdW-DF2": [-1.47, 0.0, 5.2, 5.1, 5.1], "r²SCAN+rVV10": [-1.61, 0.0, 5.2, 5.1, 5.1], "optB88-vdW": [-1.46, 0.0, 5.2, 5.1, 5.1], "RPBE": [-0.7, 0.0, 5.2, 5.1, 5.1]}, {"step": "MoCl2* → MoCl* + Cl*", "rev-vdW-DF2": [-0.03, 0.23, 10.2, 10.7, 11.0], "r²SCAN+rVV10": [-0.07, 0.24, 10.1, 10.6, 10.9], "optB88-vdW": [-0.03, 0.24, 10.2, 10.6, 10.9], "RPBE": [0.03, 0.34, 9.1, 9.7, 10.2], "bonds_at_the_saddle": "Mo–Cl 3.09 Å", "log10_prefactor": 12.7}, {"step": "N2H4* → NH2NH* + H*", "rev-vdW-DF2": [-1.15, 0.46, 9.6, 10.2, 10.6], "r²SCAN+rVV10": [-1.28, 0.47, 9.5, 10.1, 10.5], "optB88-vdW": [-1.17, 0.5, 9.2, 9.9, 10.3], "RPBE": [-1.06, 0.57, 8.4, 9.2, 9.7], "bonds_at_the_saddle": "N–H 1.32 Å", "log10_prefactor": 14.2}, {"step": "NH2NH* → NHNH* + H*", "rev-vdW-DF2": [-0.18, 0.81, 6.5, 7.7, 8.5], "r²SCAN+rVV10": [-0.23, 0.88, 5.8, 7.1, 8.0], "optB88-vdW": [-0.17, 0.88, 5.8, 7.1, 8.0], "RPBE": [-0.16, 0.89, 5.8, 7.0, 8.0], "bonds_at_the_saddle": "N–H 1.47 Å", "log10_prefactor": 14.8}, {"step": "NHNH* → NHN* + H*", "rev-vdW-DF2": [-0.48, 0.65, 7.9, 8.8, 9.4], "r²SCAN+rVV10": [-0.52, 0.7, 7.3, 8.3, 9.1], "optB88-vdW": [-0.44, 0.76, 6.7, 7.8, 8.6], "RPBE": [-0.21, 0.87, 5.5, 6.8, 7.8], "bonds_at_the_saddle": "N–H 1.35 Å", "log10_prefactor": 14.5}, {"step": "MoCl* → Mo* + Cl*", "rev-vdW-DF2": [0.15, 0.39, 8.5, 9.2, 9.7], "r²SCAN+rVV10": [0.15, 0.41, 8.2, 9.0, 9.5], "optB88-vdW": [0.14, 0.39, 8.5, 9.2, 9.7], "RPBE": [0.24, 0.52, 7.1, 8.1, 8.7], "bonds_at_the_saddle": "Mo–Cl 3.20 Å", "log10_prefactor": 12.6}, {"step": "NHN* → N2* + H*", "rev-vdW-DF2": [-0.58, 0.81, 5.9, 7.2, 8.1], "r²SCAN+rVV10": [-0.68, 0.83, 5.7, 7.0, 8.0], "optB88-vdW": [-0.55, 0.82, 5.9, 7.2, 8.1], "RPBE": [-0.56, 0.59, 8.3, 9.2, 9.8], "bonds_at_the_saddle": "N–H 1.27 Å", "log10_prefactor": 14.3}, {"step": "N2* → N2(g)", "rev-vdW-DF2": [1.41, 1.41, 1.6, 4.1, 5.9], "r²SCAN+rVV10": [1.54, 1.54, 0.1, 2.9, 4.9], "optB88-vdW": [1.26, 1.26, 3.2, 5.4, 7.0], "RPBE": [0.43, 0.43, 12.0, 12.7, 13.1], "log10_prefactor": 16.5}, {"step": "Cl* + H* → HCl(g)", "times": "4", "note": "No minimum was found for HCl*, whose pieces stand for it.", "rev-vdW-DF2": [2.69, 2.69, -13.6, -8.6, -5.2], "r²SCAN+rVV10": [3.01, 3.01, -17.0, -11.4, -7.6], "optB88-vdW": [2.73, 2.73, -14.0, -9.0, -5.5], "RPBE": [2.17, 2.17, -8.0, -4.0, -1.3], "log10_prefactor": 15.0}, {"step": "Mo* → Mo(s)", "reaction_energy_eV": {"rev-vdW-DF2": -0.21, "r²SCAN+rVV10": -0.24, "optB88-vdW": -0.19, "RPBE": -0.17}}]}]}, "competing_reactions": {"fastest_steps_of_each_reactant_and_ligand": {"MoCl4*": [{"step": "MoCl4* → MoCl2* + 2 Cl*, with no saddle by assumption", "values": "as above"}, {"step": "MoCl4* → MoCl3* + Cl*", "note": "In DFT further bonds parted beyond its top.", "rev-vdW-DF2": [-2.11, 0.07, 11.5, 11.7, 11.7], "r²SCAN+rVV10": [-2.27, 0.06, 11.6, 11.7, 11.8], "optB88-vdW": [-2.0, 0.1, 11.2, 11.4, 11.5], "RPBE": [-2.28, 0.11, 11.1, 11.3, 11.4], "bonds_at_the_saddle": "Mo–Cl 2.63 Å", "log10_prefactor": 12.3}, {"step": "MoCl4* → MoCl4(g)", "rev-vdW-DF2": [5.66, 5.66, -41.3, -31.0, -23.8], "r²SCAN+rVV10": [5.83, 5.83, -43.1, -32.5, -25.1], "optB88-vdW": [5.66, 5.66, -41.3, -31.0, -23.8], "RPBE": [3.8, 3.8, -21.5, -14.7, -9.9], "log10_prefactor": 18.7}], "N2H4*": [{"step": "N2H4* → 2 NH2*", "rev-vdW-DF2": [-2.86, 0.26, 11.2, 11.6, 11.9], "r²SCAN+rVV10": [-3.1, 0.33, 10.4, 11.0, 11.3], "optB88-vdW": [-2.92, 0.22, 11.6, 11.9, 12.2], "RPBE": [-2.84, 0.28, 11.0, 11.5, 11.8], "bonds_at_the_saddle": "N–N 1.74 Å", "log10_prefactor": 13.9}, {"step": "N2H4* → NH2NH* + H*", "values": "as above"}, {"step": "N2H4* → N2H4(g)", "rev-vdW-DF2": [1.47, 1.47, 1.8, 4.4, 6.2], "r²SCAN+rVV10": [1.61, 1.61, 0.4, 3.3, 5.2], "optB88-vdW": [1.46, 1.46, 2.0, 4.6, 6.3], "RPBE": [0.7, 0.7, 10.1, 11.2, 12.0], "log10_prefactor": 17.4}]}, "the_precursor_alone": {"about": "One dose and purge of the precursor on the clean face at 400 °C, in rev-vdW-DF2's simulation.", "gases_given_off_less_taken_up_per_nm2": {"MoCl4(g)": -2.5}, "left_on_each_nm2": {"MoCl3*": 3.1, "Mo*": 0.97, "Cl*": 0.58}, "one_of_its_routes": "1/3 Mo(s) + MoCl4(g) → 4/3 MoCl3*", "steps": [{"step": "MoCl4(g) → MoCl4*", "values": "as above"}, {"step": "MoCl4* → MoCl2* + 2 Cl*, with no saddle by assumption", "values": "as above"}, {"step": "MoCl2* + Cl* → MoCl3*", "times": "4/3", "values": "as above"}, {"step": "Mo(s) → Mo*", "times": "1/3", "reaction_energy_eV": {"rev-vdW-DF2": 0.21, "r²SCAN+rVV10": 0.24, "optB88-vdW": 0.19, "RPBE": 0.17}}, {"step": "Mo* + Cl* → MoCl*", "times": "1/3", "rev-vdW-DF2": [-0.15, 0.24, 9.7, 10.1, 10.4], "r²SCAN+rVV10": [-0.15, 0.26, 9.4, 9.9, 10.3], "optB88-vdW": [-0.14, 0.25, 9.5, 10.0, 10.3], "RPBE": [-0.24, 0.27, 9.3, 9.8, 10.2], "bonds_at_the_saddle": "Mo–Cl 3.20 Å", "log10_prefactor": 12.2}, {"step": "MoCl* + Cl* → MoCl2*", "times": "1/3", "rev-vdW-DF2": [0.03, 0.26, 9.4, 9.9, 10.3], "r²SCAN+rVV10": [0.07, 0.3, 9.0, 9.5, 9.9], "optB88-vdW": [0.03, 0.27, 9.3, 9.8, 10.2], "RPBE": [-0.03, 0.3, 9.0, 9.5, 9.9], "bonds_at_the_saddle": "Mo–Cl 3.09 Å", "log10_prefactor": 12.2}]}, "by_thermodynamics": {"about": "Each reactant's most favourable overall reaction by itself or with the film, whatever its rate, among the calculated solids and this network's gases, by rev-vdW-DF2's free energy at 300 °C.", "MoCl4": {"reaction": "Mo(s) + MoCl4(g) → 2 MoCl2(s)", "electronic energy, and free energy at 200, 300 and 400 °C with each gas at 1 bar, in eV": {"rev-vdW-DF2": [-2.56, -1.34, -1.11, -0.87], "r²SCAN+rVV10": [-2.52, -1.3, -1.07, -0.83], "optB88-vdW": [-2.7, -1.48, -1.25, -1.01], "RPBE": [-1.09, 0.12, 0.36, 0.59]}, "agreement": "The functionals disagree on the sign at 300 °C, where they differ by up to 1.61 eV, or 170% of its mean size."}, "N2H4": {"reaction": "4 Mo(s) + N2H4(g) → 2 Mo2N(s) + 2 H2(g)", "electronic energy, and free energy at 200, 300 and 400 °C with each gas at 1 bar, in eV": {"rev-vdW-DF2": [-2.49, -3.43, -3.52, -3.62], "r²SCAN+rVV10": [-2.29, -3.23, -3.32, -3.42], "optB88-vdW": [-2.59, -3.53, -3.63, -3.73], "RPBE": [-1.28, -2.22, -2.32, -2.42]}, "agreement": "The functionals agree on the sign at 300 °C, where they differ by up to 1.31 eV, or 41% of its mean size."}}, "decomposition_in_the_gas": {"method": "Single points in Gaussian bases in our DFT code, on PBE0-D3(BJ) structures, for the single steps that a search with the learned potential OrbMol-v2 found likeliest. Saddles have transition-state theory's rates, and bonds that break without one a ceiling, from rejoining at every collision. The rates are for 10 Pa of the vapour in 100 Pa of N2, and are forward ones alone, so less is lost where the products rejoin. Surfaces, chains and routes of several steps aren't counted, and can be far faster. Against 5 measured rates of silanes' and aluminium alkyls' eliminations at high pressure, the rates were off by a mean factor of 18.1 in ωB97M-V, 19.8 in PBE0-D3(BJ) and 86.0 in r²SCAN-D4. As free-energy barriers, in ωB97M-V, 8 differences between them of over 0.2 eV (0.68 on average) were 29% off, and 100% had the right sign. So ωB97M-V missed our pass mark (tenfold, with differences under 50% off and 85% right in sign). No transition metal's rate was checked, nor the slowing at low pressure. These rates aren't in the simulation.", "MoCl4": {"fastest_at_400_°C": "MoCl4 → MoCl3 + Cl", "log10 of a ceiling on the calculated channels' forward rate per second at 200, 300 and 400 °C": {"ωB97M-V": [-19.1, -13.3, -9.4], "PBE0-D3(BJ)": [-20.2, -14.2, -10.2], "r²SCAN-D4": [-22.6, -16.1, -11.7], "ωB97M(2)": [-20.0, -14.1, -10.0], "CCSD(T)": [-18.8, -13.1, -9.2]}}, "N2H4": {"fastest_at_400_°C": "N2H4 → 2 NH2", "doubts": ["The total lacks N2H4 → NHNH + H2, which has no rate but may be faster."], "log10 of a ceiling on the calculated channels' forward rate per second at 200, 300 and 400 °C": {"ωB97M-V": [-16.7, -11.6, -8.0], "PBE0-D3(BJ)": [-16.1, -11.1, -7.6], "r²SCAN-D4": [-13.5, -9.0, -5.9], "ωB97M(2)": [-16.8, -11.7, -8.1], "CCSD(T)": [-15.6, -10.7, -7.3]}}}}, "simulated_growth": {"about": "Simulated every 25 °C. Growth is the metal's atoms a nm² in the last cycle, and counts from 0.15. It's unlimited, as in chemical vapour deposition, if it's over 30 or if a dose of the precursor by itself still deposits over a quarter as much after 200 to 1,900 s of it, on the shared steps, which lack any traps or routes that this cycle's add. That deposit may then still be changing, by tenfold or more. What one reactant deposits otherwise is named at about that share, and etching is a net loss of the metal. Such rates assume an endless supply of gas. Self-limited growth needn't be saturated, since the cycle may clear the residues that stop a reactant by itself. A window is where growth is self-limited, the metal's share of the deposit is within 9 at.% of the film's, the precursor doesn't go on depositing with its residues, and no foreign solid is named. One is named only if it's favoured at the end of every dose (in unlimited growth, of the precursor's), among the elements and the incomplete set of compounds, nearly all binary, that were calculated. The face also has to hold over one atom a nm² of each of its foreign elements, even if only in whole ligands, so a solid may be favoured within a window too. Of several, the one that gains most for each of its atoms is named, though another may be more stable. All four functionals put every checked deposition from a halide, a carbonyl or RuO4 too far uphill, by about half of its enthalpy's mean size, so a lack of growth, or etching, may be false even where they agree.", "doubt": "Up to 400 °C the film is etched as MoCl3 in only some functionals (375 to 400 °C in RPBE), so that may be their error. At 375 °C that gas's vapour pressure is about 1e-4 Pa in rev-vdW-DF2, 1e-5 Pa in r²SCAN+rVV10, 1e-5 Pa in optB88-vdW and 1e8 Pa in RPBE. Near or below the simulated amounts of N*, DFT's layers rebuild the face or react, so their saturation is unsure, and a real face may go on reacting.", "rev-vdW-DF2": {"outcomes": {"50 to 225 °C": "no growth of Mo, with solid MoN favoured", "250 to 275 °C": "no growth of Mo, with solid Mo2N favoured", "300 to 550 °C": "self-limited growth", "575 °C": "no growth of Mo", "600 to 650 °C": "etching"}, "°C": [100, 150, 200, 250, 300, 350, 400], "Mo in a cycle": [0, 0.0052, 0.037, 0.076, 0.16, 0.36, 0.79], "Mo from the precursor alone": [0, 0, 0, -0.037, 0, 0, 0], "at_275_°C_where_the_cycles_give_no_growth": {"left_on_each_nm2": {"N*": 8.9, "MoCl3*": 2.2, "Cl*": 1.9, "Mo*": 0.43}, "most_limiting_step": "Cl* + H* → HCl(g), in the dose and purge of N2H4. Its barrier on the bare face is 2.69 eV. Made ten times faster both ways, it raises the growth a few cycles later from 0.11 to 0.19, the most of 21 tried that pile up no residue. Over the last 20 of 200 more cycles the mean growth is 0.19 with that haste, and 0.11 without."}}, "r²SCAN+rVV10": {"outcomes": {"50 to 275 °C": "no growth of Mo, with solid MoN favoured", "300 to 325 °C": "no growth of Mo", "350 to 475 °C": "self-limited growth", "500 °C": "no growth of Mo", "525 to 650 °C": "etching"}, "°C": [100, 150, 200, 250, 300, 350, 400], "Mo in a cycle": [0, 0, 0.026, 0.048, 0.076, 0.18, 0.56], "Mo from the precursor alone": [0, 0, 0, -0.0061, -0.23, -0.005, -0.021], "at_325_°C_where_the_cycles_give_no_growth": {"left_on_each_nm2": {"N*": 8.7, "Cl*": 2.5, "MoCl3*": 2.0, "Mo*": 0.33}, "most_limiting_step": "Cl* + H* → HCl(g), in the dose and purge of N2H4. Its barrier on the bare face is 3.01 eV. Made ten times faster both ways, it raises the growth a few cycles later from 0.12 to 0.22, the most of 18 tried that pile up no residue. Over the last 20 of 200 more cycles the mean growth is 0.22 with that haste, and 0.12 without."}}, "optB88-vdW": {"outcomes": {"50 to 275 °C": "no growth of Mo, with solid MoN favoured", "300 to 325 °C": "no growth of Mo", "350 to 525 °C": "self-limited growth", "550 °C": "no growth of Mo", "575 to 650 °C": "etching"}, "°C": [100, 150, 200, 250, 300, 350, 400], "Mo in a cycle": [0, 0, 0.023, 0.038, 0.084, 0.25, 0.53], "Mo from the precursor alone": [0, 0, 0, -0.079, -0.026, 0, -0.013], "at_325_°C_where_the_cycles_give_no_growth": {"left_on_each_nm2": {"N*": 8.3, "Cl*": 3.3, "MoCl3*": 1.6, "Mo*": 0.81}, "most_limiting_step": "Cl* + H* → HCl(g), in the dose and purge of N2H4. Its barrier on the bare face is 2.73 eV. Made ten times faster both ways, it raises the growth a few cycles later from 0.14 to 0.25, the most of 19 tried that pile up no residue. Over the last 20 of 200 more cycles the mean growth is 0.25 with that haste, and 0.14 without."}}, "RPBE": {"outcomes": {"50 to 200 °C": "no growth of Mo", "225 to 350 °C": "self-limited growth", "375 to 650 °C": "etching"}, "°C": [100, 150, 200, 250, 300, 350, 400], "Mo in a cycle": [0, 0.0083, 0.1, 0.29, 0.4, 0.25, -1.4], "Mo from the precursor alone": [0, -0.092, 0, 0, -0.077, -0.53, -2.3], "at_200_°C_where_the_cycles_give_no_growth": {"left_on_each_nm2": {"N*": 8.5, "MoCl3*": 3.2, "Mo*": 0.55}, "most_limiting_step": "N2H4* → NH2NH* + H*, in the dose and purge of N2H4. Its barrier on the bare face is 0.57 eV. Made ten times faster both ways, it raises the growth a few cycles later from 0.1 to 0.2, the most of 10 tried that pile up no residue. Over the last 20 of 200 more cycles the mean growth is 0.2 with that haste, and 0.1 without."}}, "rev-vdW-DF2, if every adsorbate crowds every other": {"50 to 225 °C": "no growth of Mo, with solid MoCl2 favoured", "250 to 275 °C": "no growth of Mo", "300 to 375 °C": "self-limited growth", "400 °C": "no growth of Mo", "425 to 600 °C": "self-limited growth", "625 to 650 °C": "etching"}, "rev-vdW-DF2, if a metal atom can join or leave the film with one halogen, as at a kink": {"50 to 225 °C": "no growth of Mo, with solid MoN favoured", "250 to 275 °C": "no growth of Mo, with solid Mo2N favoured", "300 to 550 °C": "self-limited growth", "575 °C": "no growth of Mo", "600 to 650 °C": "etching"}}, "one_simulated_cycle": {"about": "Cycle 4 of rev-vdW-DF2's simulation at 350 °C, on each nm². Only the largest amounts are given.", "doses": [{"dose": "MoCl4", "gases_given_off_less_taken_up": {"MoCl4(g)": -0.37, "N2(g)": 0.12}, "left_after_its_purge": {"N*": 7.6, "MoCl3*": 2.5, "Cl*": 1.4, "Mo*": 0.72}}, {"dose": "N2H4", "gases_given_off_less_taken_up": {"H2(g)": 4200, "N2H4(g)": -2100, "N2(g)": 2100, "HCl(g)": 1.5}, "left_after_its_purge": {"N*": 7.8, "Cl*": 5.0, "MoCl3*": 0.78, "Mo*": 0.72}}]}, "simulated_window_up_to_400_°C": {"rev-vdW-DF2": "300 to 400 °C", "r²SCAN+rVV10": "350 to 400 °C", "optB88-vdW": "350 to 400 °C", "RPBE": "225 to 350 °C", "agreement": "All have one, and share 350 °C.", "rev-vdW-DF2, if every adsorbate crowds every other": "300 to 375 °C", "rev-vdW-DF2, if a metal atom can join or leave the film with one halogen, as at a kink": "300 to 400 °C", "caveat": "Within rev-vdW-DF2's window, a long dose of the precursor by itself favours solid MoCl2. It might go on decomposing on that solid, which the model can't show, so a real window may end far lower.", "solids_within_a_cycle": "At 350 °C rev-vdW-DF2 favours solid MoCl2 after MoCl4, by 0.15 eV an atom; and MoN after N2H4, by 0.20 eV an atom. The model keeps such atoms on top, for another dose to remove, so a real film may be less pure, or that solid."}}